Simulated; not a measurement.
{"title": "Selective deposition: binding and first reactions of Ru(dmpd)₂ [bis(2,4-dimethylpentadienyl)ruthenium] on amorphous Si₃N₄ with 4.3 NH₂ and 4.3 NH per nm²", "notation": "A star marks what is bound to the surface. dmpd is 2,4-dimethylpentadienyl.", "series": [{"series": "Selective deposition: Ru(dmpd)₂ [bis(2,4-dimethylpentadienyl)ruthenium] on each surface", "what_changes": "the surface"}, {"series": "Selective deposition: each precursor on amorphous Si₃N₄ with 4.3 NH₂ and 4.3 NH per nm²", "what_changes": "the precursor"}], "method": {"slab": "The slab was cut from a glass that learned NEP potentials quenched from the melt, and that r²SCAN+rVV10 relaxed to zero stress. Its lower part is held, and the cut bonds there are capped with H. The learned PET-MAD-S 1.6 annealed both the glass and the slab's top, and r²SCAN+rVV10 then chose among several forms. For this record DFT relaxed all but the 39 held atoms of the slab's 105 (Si₃₁N₄₆H₂₈), in a periodic cell of 10.73 by 10.87 Å at 87° (1.16 nm²) that is 32.5 Å high.", "dft": "Plane-wave PAW DFT, with a cutoff of 510 eV (around which the plane waves fade out), the Γ point alone, Gaussian smearing of 0.01 eV and a dipole correction. Each gas is one molecule in a box, at the same cutoff. Structures were converged on r²SCAN+rVV10's own forces, to 0.03 eV/Å unless a doubt says otherwise, by our optimiser, in which a learned potential only chooses the next point. Each energy is then a single point with a search for lower electronic states, magnetic ones included. The values in HSE06-D3(BJ), optB88-vdW, rev-vdW-DF2 and ωB97M-V are such single points on r²SCAN+rVV10's structures, and not those methods' own minima or saddles.", "search_for_poses": "Poses of the whole molecule were proposed by the learned potential PET-MAD-S 1.6.0 and another learned potential, from 240 starts and by brief heating. DFT relaxed 7 of the lowest. The bound state is the lowest that stayed whole, of those and of the reactions' own starts, and a lower one may exist.", "search_for_reactions": "The sorts of reaction were chosen by rule, from the molecule's groups and the face's sites. Each was searched with the potential PET-MAD (PET-MAD-S 1.6, learned from r²SCAN without spin), with D3(BJ) added, from many docked starts at a few sites of each kind and from the lowest poses, by climbing from half-made bonds and by driving them. A second search with a learned potential proposed further paths. DFT followed the likeliest paths of the likeliest sorts, going by their tops and by how firmly their products are held. A product is its own path's, and a lower one may lie at another site. A saddle has a negative curvature in DFT, and was followed down on both sides. No barrier was searched for between the gas, the bound state and a path's own start. A lower path, or another reaction altogether, may exist.", "warnings": "The optimiser's points go through the program's interface for dynamics, which can warn of a trajectory's energy whenever the search jumps to an unrelated structure. A real change of electronic state at a given structure shows against its single point, and is then listed as a doubt.", "states": "All of these are r²SCAN+rVV10's, unless a key names another method. An atom's number is its place in the cell, and a bonded neighbour is any atom within about 1.3 times the sum of the covalent radii, which at a saddle can be a mere contact. Energies count from the surface before the step, with any arriving gas far away. An imaginary wavenumber is from DFT's curvature along a direction that the optimiser's model gave, so its size is a lower limit. A slab's gap and edges are those of the whole thin slab at its k-points, surface states and underside included, so they aren't the material's own. Where a molecule has no bound empty level, its LUMO is a state of its box. The dipole is the whole cell's, and is positive where its positive end is on top. Lists of vibrations hold the other atoms still, and so can give a smaller imaginary one. Positions are those of the molecule and the atoms that hold it, with the vacuum along +z."}, "known_errors": ["This method's transition states missed our check against measurements: r²SCAN+rVV10 put 18 of 19, mostly of small molecules on silicon and metals, lower against the gas than experiments do, and was off by 0.38 eV on average (76% of their mean size, or 3.7 decades in a rate at 250 °C), and rev-vdW-DF2 by 0.30 eV (59%). A second check judged r²SCAN+rVV10's mean errors by pass marks that we fixed beforehand. Its measurements are mostly of small molecules, and its desorptions mostly of weakly bound ones, near 200 K. The 55 free-energy barriers to desorption from metals were 22% off, mostly too high, which passes, but is no better than guessing one value for all (rev-vdW-DF2 was 30% off, mostly too low, and misses). Without Au and Ag r²SCAN+rVV10's error is 32%, which would miss. The 31 on bare oxides and graphite were 18% off, which passes (rev-vdW-DF2 was 29% off, and misses). The 20 prefactors of desorption were 1.5 decades off, mostly too high, which only just passes, but is no better than guessing one value for all. The 16 free-energy barriers to a first reaction on metals were 26% off, mostly too low, which misses (rev-vdW-DF2 was 26% off, mostly too low, and misses). The 14 free-energy barriers to a layer's decomposition on metals were 51% off, mostly too high, which misses, and is no better than guessing one value for all (rev-vdW-DF2 was 50% off, and misses). The worst was four times too high, in a perfect layer that left its fragments no free site, and 3 more layers gave no value. The 10 chances that a precursor reacts at a collision were 4.2 decades off, too high in 8, which misses, and is no better than guessing one value for all (rev-vdW-DF2 was 4.0 decades off, too high in 8, and misses). About half of those references are our estimates from the dose that saturates a face, whereas the calculation is for its best site. The 12 chances that H₂ or CH₄ reacts at a collision with a metal were 1.6 decades off, too high in 12, which passes (rev-vdW-DF2 was 1.0 decades off, too high in 10, and passes). The 43 full layers' densities were 27% off, which misses. On metals the outcome was right for 42 of 43 molecules that react on heating, and 18 of 27 that leave whole, which misses. Another 5 of its slowest cases hadn't ended. No rate was checked for a precursor of Mo, Ru or Hf, on a native oxide, or for any precursor on a layer.", "In r²SCAN+rVV10, 39 bound states moved by 0.02 eV on average (1% of the binding), and by 0.2 eV at most. The tops of 34 fastest reactions moved by 0.11 eV (11% of the barrier): four were lower by 0.1 to 0.5 eV, and three were higher, the worst by 0.8 and 1.2 eV. Once a slower reaction's top fell by 0.5 eV, which made it the fastest. Both searches share their potentials and their rules for sites, so they can miss the same path.", "Outside the rates, energies are electronic ones, extrapolated to no smearing, with no zero-point, thermal or entropy terms and no spin–orbit coupling. They hold for this slab and coverage, and the slab's size wasn't varied for this case.", "The face is one ideal slab, without steps, defects or impurities other than any that its description names, and it carries one such molecule in each cell.", "These are calculated steps on ideal slabs, and no forecast of whether or where a film grows, even where the methods agree. A rule that we built on such steps called 22 of 50 published cases of selective deposition rightly (44%), where always saying “no selectivity” gets 25.", "The Si₃N₄ slab isn't in its lowest form. The values here count from the slab as it was prepared, unless they say otherwise."], "doubts": ["This is one patch of 1.2 nm² of one glass, whose sites differ from each other and from other patches'. Its top has tetrahedra that share an edge, which may be unusually reactive."], "binding": {"value": {"quantity": "adsorption energy, which is negative where it binds. With its sign turned it's the barrier to desorption, if none lies in the way of adsorption", "eV": {"r²SCAN+rVV10": -0.9, "HSE06-D3(BJ)": -1.01, "optB88-vdW": -1.03, "rev-vdW-DF2": -0.74, "ωB97M-V": -1.03}, "agreement": "The slab's 5 methods with dispersion agree on the sign, and span 0.29 eV, or 32% of r²SCAN+rVV10's value."}, "relaxed_poses_above_the_lowest_in_r²SCAN+rVV10_eV": "0.00, 0.04, 0.05, 0.05, 0.06, 0.10, 0.54. These are the relaxations' own energies, before any search for a lower magnetic state.", "held_by": "no bond or hydrogen bond, going by distances", "shortest_distances_Å": {"its C to the face's H": 2.33}, "states": {"the surface alone": {"bonded_neighbours_Å": {"H101": "N100 1.01"}, "bader_charges_e": {"H101": 0.38}, "gap_eV": {"r²SCAN+rVV10": 3.77, "HSE06-D3(BJ)": 4.4}, "band_edges_from_the_vacuum_eV": {"r²SCAN+rVV10": {"highest_filled": -4.53, "lowest_empty": -0.76}, "HSE06-D3(BJ)": {"highest_filled": -5.15, "lowest_empty": -0.75}}, "dipole_e_Å": 0.48}, "the free molecule": {"bonded_neighbours_Å": {"Ru106": "10 C at 2.17 to 2.22", "C111": "C110 1.42, C113 1.43, C112 1.51, Ru106 2.20", "C113": "H123 1.08, H124 1.09, C111 1.43, Ru106 2.17"}, "bader_charges_e": {"Ru106": 0.81, "C111": -0.08, "C113": -0.12}, "homo_lumo_gap_eV": {"r²SCAN+rVV10": 3.61, "HSE06-D3(BJ)": 4.72}}, "the bound molecule": {"bonded_neighbours_Å": {"H101": "N100 1.01", "Ru106": "10 C at 2.16 to 2.22", "C111": "C110 1.42, C113 1.43, C112 1.50, Ru106 2.20", "C113": "H123 1.08, H124 1.09, C111 1.43, Ru106 2.18"}, "bader_charges_e": {"H101": 0.4, "Ru106": 0.8, "C111": -0.09, "C113": -0.17, "sum over the atoms from the gas": 0.01}, "gap_eV": {"r²SCAN+rVV10": 3.17, "HSE06-D3(BJ)": 4.07}, "dipole_e_Å": 0.77}}, "vibrations": {"method": "r²SCAN+rVV10, harmonic, with imaginary wavenumbers written as negative", "moving_atoms": "C14H22Ru", "zero_point_energy_less_the_reactants_eV": 0.03, "wavenumbers_per_cm": [3216, 3204, 3190, 3188, 3127, 3115, 3114, 3108, 3107, 3106, 3105, 3100, 3090, 3088, 3078, 3075, 3074, 3072, 3013, 3010, 3007, 3006, 1525, 1522, 1513, 1508, 1495, 1488, 1487, 1481, 1480, 1475, 1472, 1466, 1463, 1457, 1408, 1405, 1392, 1391, 1388, 1383, 1379, 1373, 1301, 1297, 1204, 1204, 1079, 1074, 1047, 1043, 1042, 1035, 1032, 1024, 1008, 1004, 998, 993, 983, 946, 927, 925, 918, 915, 887, 881, 876, 871, 838, 818, 803, 768, 620, 609, 573, 567, 546, 526, 453, 449, 441, 437, 425, 421, 403, 388, 364, 333, 324, 304, 255, 241, 238, 235, 202, 196, 191, 183, 175, 163, 129, 116, 76, 74, 51, 40, 33, 23, 15]}, "positions_Å": "N100 18.47 18.65 14.05; H101 17.75 18.01 14.36; Ru106 15.51 15.87 16.92; C107 17.63 15.39 16.59; C108 17.51 16.44 17.54; C109 18.06 16.32 18.93; C110 16.82 17.64 17.18; C111 16.00 17.83 16.03; C112 15.14 19.06 16.00; C113 15.83 16.85 15.00; H114 18.05 14.46 16.96; H115 17.94 15.63 15.58; H116 18.04 15.28 19.26; H117 19.11 16.64 18.95; H118 17.51 16.92 19.65; H119 16.74 18.41 17.95; H120 14.20 18.86 15.50; H121 15.64 19.83 15.41; H122 14.94 19.46 16.99; H123 16.65 16.34 14.51; H124 15.01 17.06 14.31; C125 14.61 13.96 16.39; C126 15.03 13.90 17.76; C127 16.02 12.85 18.18; C128 14.68 14.89 18.72; C129 14.00 16.12 18.45; C130 14.02 17.19 19.51; C131 13.38 16.35 17.19; H132 15.12 13.26 15.73; H133 13.58 14.11 16.12; H134 16.64 12.54 17.33; H135 15.48 11.96 18.52; H136 16.67 13.18 18.99; H137 15.16 14.81 19.69; H138 14.00 18.18 19.05; H139 14.89 17.11 20.16; H140 13.13 17.11 20.14; H141 12.74 15.61 16.73; H142 13.05 17.38 17.02"}, "reactions": [{"sort": "exchange of its dmpd with the face's N–H", "equation": "N–H* + Ru(dmpd)₂ → N–Ru(dmpd)* + Hdmpd", "reacting_bonds": {"where_the_path's_search_began": "at an NH₂ bonded to one Si, with that group's own hydrogen", "bonds_to_form": ["H102–C113", "Ru106–N100"], "bonds_to_break": ["N100–H102"], "bonds_free_to_break_or_stay": ["Ru106–C107", "Ru106–C108", "Ru106–C110", "Ru106–C111", "Ru106–C113"]}, "outcome": "Two saddles were found on the path. The product has a lower form, which DFT relaxed from another start, and the way to it wasn't calculated.", "doubts": ["Its rate, and any one energy for its whole equation, let the by-product leave as the product takes its settled form, which has more bonds to the face. No barrier to that was searched for, so the rate is an upper limit."], "values": [{"quantity": "barrier, from the bound molecule to the highest saddle", "eV": {"r²SCAN+rVV10": 1.18, "HSE06-D3(BJ)": 1.28, "optB88-vdW": 1.09, "rev-vdW-DF2": 1.12, "ωB97M-V": 1.6}, "agreement": "The slab's 5 methods with dispersion span 0.51 eV, or 43% of r²SCAN+rVV10's value."}, {"quantity": "energy of the highest saddle, from the reactants apart", "eV": {"r²SCAN+rVV10": 0.29, "HSE06-D3(BJ)": 0.27, "optB88-vdW": 0.06, "rev-vdW-DF2": 0.37, "ωB97M-V": 0.58}, "agreement": "The slab's 5 methods with dispersion agree on the sign, and span 0.52 eV, or 179% of r²SCAN+rVV10's value."}, {"quantity": "reaction energy with all the products on the surface, from the reactants apart", "eV": {"r²SCAN+rVV10": -0.19, "HSE06-D3(BJ)": -0.21, "optB88-vdW": -0.46, "rev-vdW-DF2": -0.08, "ωB97M-V": -0.02}, "agreement": "The slab's 5 methods with dispersion agree on the sign, and span 0.44 eV, or 232% of r²SCAN+rVV10's value."}, {"quantity": "reaction energy with the by-product in the gas, from the reactants apart", "eV": {"r²SCAN+rVV10": 1.3, "HSE06-D3(BJ)": 1.12, "optB88-vdW": 1.06, "rev-vdW-DF2": 1.27, "ωB97M-V": 1.28}, "agreement": "The slab's 5 methods with dispersion agree on the sign, and span 0.24 eV, or 18% of r²SCAN+rVV10's value."}, {"quantity": "the same, with the product in its settled form", "eV": {"r²SCAN+rVV10": 0.68, "HSE06-D3(BJ)": 0.46, "optB88-vdW": 0.5, "rev-vdW-DF2": 0.73, "ωB97M-V": 0.59}, "agreement": "The slab's 5 methods with dispersion agree on the sign, and span 0.27 eV, or 40% of r²SCAN+rVV10's value."}, {"quantity": "desorption energy of the by-product, which includes the surface's relaxation afterwards, with no barrier searched for", "eV": {"r²SCAN+rVV10": 1.5, "HSE06-D3(BJ)": 1.34, "optB88-vdW": 1.52, "rev-vdW-DF2": 1.35, "ωB97M-V": 1.29}, "agreement": "The slab's 5 methods with dispersion agree on the sign, and span 0.23 eV, or 15% of r²SCAN+rVV10's value."}], "states": [{"state": "the path's start", "is": "a minimum", "energy_eV": -0.8, "lengths_Å": {"H102–C113": 3.77, "Ru106–N100": 4.11, "N100–H102": 1.01, "Ru106–C107": 2.2, "Ru106–C108": 2.18, "Ru106–C110": 2.22, "Ru106–C111": 2.21, "Ru106–C113": 2.19}, "bonded_neighbours_Å": {"N100": "H102 1.01, H101 1.01, Si64 1.71", "H102": "N100 1.01", "Ru106": "10 C at 2.16 to 2.22", "C107": "H115 1.08, H114 1.09, C108 1.42, Ru106 2.20", "C108": "C107 1.42, C110 1.43, C109 1.51, Ru106 2.18", "C110": "H119 1.09, C111 1.42, C108 1.43, Ru106 2.22", "C111": "C110 1.42, C113 1.43, C112 1.51, Ru106 2.21", "C113": "H123 1.08, H124 1.09, C111 1.43, Ru106 2.19"}, "bader_charges_e": {"N100": -1.61, "H102": 0.38, "Ru106": 0.81, "C107": -0.15, "C108": -0.07, "C110": -0.11, "C111": -0.08, "C113": -0.14, "sum over the atoms from the gas": -0.01}, "gap_eV": {"r²SCAN+rVV10": 3.5, "HSE06-D3(BJ)": 4.24}, "dipole_e_Å": 0.63}, {"state": "saddle 1", "is": "a saddle", "energy_eV": 0.23, "lengths_Å": {"H102–C113": 3.53, "Ru106–N100": 3.26, "N100–H102": 1.01, "Ru106–C107": 2.17, "Ru106–C108": 2.15, "Ru106–C110": 2.18, "Ru106–C111": 2.82, "Ru106–C113": 3.48}, "angles_deg": {"N100–H102–C113": 71, "Ru106–C113–H102": 48, "H102–N100–Ru106": 56, "C107–Ru106–N100": 94, "C108–Ru106–N100": 118, "C110–Ru106–N100": 103, "C111–Ru106–N100": 73, "C113–Ru106–N100": 59}, "imaginary_wavenumber_per_cm": 36, "bonded_neighbours_Å": {"N100": "H101 1.01, H102 1.01, Si64 1.71", "H102": "N100 1.01", "Ru106": "8 C at 2.11 to 2.25", "C107": "H115 1.08, H114 1.09, C108 1.42, Ru106 2.17", "C108": "C107 1.42, C110 1.43, C109 1.50, Ru106 2.15", "C110": "H119 1.09, C108 1.43, C111 1.46, Ru106 2.18", "C111": "C113 1.35, C110 1.46, C112 1.51", "C113": "H123 1.08, H124 1.09, C111 1.35"}, "bader_charges_e": {"N100": -1.62, "H102": 0.39, "Ru106": 0.75, "C107": -0.19, "C108": -0.07, "C110": -0.15, "C111": -0.04, "C113": -0.09}, "gap_eV": {"r²SCAN+rVV10": 2.34, "HSE06-D3(BJ)": 3.25}, "dipole_e_Å": 0.51}, {"state": "intermediate 1", "is": "a minimum", "energy_eV": -0.36, "lengths_Å": {"H102–C113": 3.26, "Ru106–N100": 2.31, "N100–H102": 1.02, "Ru106–C107": 2.18, "Ru106–C108": 2.13, "Ru106–C110": 2.24, "Ru106–C111": 3.21, "Ru106–C113": 3.99}}, {"state": "saddle 2", "is": "a saddle", "energy_eV": 0.29, "lengths_Å": {"H102–C113": 1.38, "Ru106–N100": 2.14, "N100–H102": 1.34, "Ru106–C107": 2.19, "Ru106–C108": 2.16, "Ru106–C110": 2.38, "Ru106–C111": 3.05, "Ru106–C113": 3.51}, "angles_deg": {"N100–H102–C113": 154, "Ru106–C113–H102": 47, "H102–N100–Ru106": 103, "C107–Ru106–N100": 84, "C108–Ru106–N100": 106, "C110–Ru106–N100": 95, "C111–Ru106–N100": 70, "C113–Ru106–N100": 49}, "imaginary_wavenumber_per_cm": 1204, "bonded_neighbours_Å": {"N100": "H101 1.02, H102 1.34, Si64 1.75, Ru106 2.14", "H102": "N100 1.34, C113 1.38", "Ru106": "8 C at 2.14 to 2.38, N100 2.14", "C107": "H115 1.08, H114 1.09, C108 1.42, Ru106 2.19", "C108": "C107 1.42, C110 1.44, C109 1.51, Ru106 2.16", "C110": "H119 1.09, C111 1.40, C108 1.44, Ru106 2.38", "C111": "C110 1.40, C113 1.41, C112 1.51", "C113": "H124 1.09, H123 1.09, H102 1.38, C111 1.41"}, "bader_charges_e": {"N100": -1.58, "H102": 0.33, "Ru106": 0.88, "C107": -0.15, "C108": -0.07, "C110": -0.12, "C111": -0.01, "C113": -0.15}, "gap_eV": {"r²SCAN+rVV10": 3.0, "HSE06-D3(BJ)": 3.85}, "dipole_e_Å": 0.43}, {"state": "the path's end", "is": "a minimum", "energy_eV": -0.19, "lengths_Å": {"H102–C113": 1.1, "Ru106–N100": 2.05, "N100–H102": 2.33, "Ru106–C107": 2.2, "Ru106–C108": 2.2, "Ru106–C110": 2.55, "Ru106–C111": 3.17, "Ru106–C113": 3.66}, "bonded_neighbours_Å": {"N100": "H101 1.01, Si64 1.71, Ru106 2.05", "H102": "C113 1.10", "Ru106": "N100 2.05, C125 2.08, C131 2.17, C129 2.19, C126 2.19, C108 2.20, C107 2.20, C128 2.24", "C107": "H115 1.08, H114 1.09, C108 1.41, Ru106 2.20", "C108": "C107 1.41, C110 1.45, C109 1.51, Ru106 2.20", "C110": "H119 1.09, C111 1.36, C108 1.45", "C111": "C110 1.36, C113 1.48, C112 1.50", "C113": "H123 1.09, H124 1.09, H102 1.10, C111 1.48"}, "bader_charges_e": {"N100": -1.64, "H102": 0.04, "Ru106": 0.94, "C107": -0.14, "C108": -0.08, "C110": -0.08, "C111": -0.01, "C113": 0.0}, "gap_eV": {"r²SCAN+rVV10": 2.32, "HSE06-D3(BJ)": 3.14}, "dipole_e_Å": 0.63}, {"state": "the surface after the step", "is": "a minimum", "lengths_Å": {"Ru106–N100": 1.92}, "bonded_neighbours_Å": {"N100": "H101 1.02, Si64 1.72, Ru106 1.92", "Ru106": "N100 1.92, C131 2.06, C125 2.07, C129 2.12, C126 2.16, C128 2.22"}, "bader_charges_e": {"N100": -1.61, "Ru106": 0.79}, "gap_eV": {"r²SCAN+rVV10": 2.44, "HSE06-D3(BJ)": 3.69}, "band_edges_from_the_vacuum_eV": {"r²SCAN+rVV10": {"highest_filled": -4.22, "lowest_empty": -1.77}, "HSE06-D3(BJ)": {"highest_filled": -4.98, "lowest_empty": -1.29}}, "dipole_e_Å": 0.51}, {"state": "the leaving gas", "is": "a molecule of C₇H₁₂", "lengths_Å": {"H102–C113": 1.1}, "bonded_neighbours_Å": {"H102": "C113 1.10", "C107": "H115 1.08, H114 1.08, C108 1.34", "C108": "C107 1.34, C110 1.46, C109 1.50", "C110": "H119 1.09, C111 1.34, C108 1.46", "C111": "C110 1.34, C113 1.50, C112 1.50", "C113": "H123 1.09, H124 1.09, H102 1.10, C111 1.50"}, "bader_charges_e": {"H102": 0.0, "C107": -0.05, "C108": -0.01, "C110": -0.04, "C111": -0.01, "C113": 0.03}, "homo_lumo_gap_eV": {"r²SCAN+rVV10": 4.32, "HSE06-D3(BJ)": 5.12}}, {"state": "the settled product", "bonded_neighbours_Å": {"N100": "H101 1.02, Si64 1.70, Ru106 1.98", "Ru106": "N100 1.98, N67 2.36, C125 2.06, C131 2.09, C129 2.10, C126 2.18, C128 2.22"}, "bader_charges_e": {"N100": -1.64, "Ru106": 0.87}, "gap_eV": {"r²SCAN+rVV10": 2.19, "HSE06-D3(BJ)": 3.44}, "dipole_e_Å": 0.11}], "vibrations_at_its_top": {"method": "r²SCAN+rVV10, harmonic, with imaginary wavenumbers written as negative", "moving_atoms": "C14H24NRu", "zero_point_energy_less_the_reactants_eV": -0.06, "wavenumbers_per_cm": [3440, 3238, 3179, 3171, 3160, 3132, 3116, 3113, 3110, 3107, 3105, 3099, 3087, 3084, 3077, 3074, 3070, 3065, 3048, 3011, 3010, 3009, 3007, 1566, 1551, 1522, 1521, 1519, 1507, 1495, 1493, 1489, 1484, 1478, 1475, 1472, 1469, 1461, 1420, 1413, 1404, 1392, 1390, 1386, 1382, 1377, 1363, 1299, 1285, 1238, 1207, 1180, 1101, 1092, 1050, 1045, 1042, 1040, 1036, 1021, 1010, 1003, 1001, 997, 994, 972, 940, 933, 903, 892, 886, 873, 866, 851, 847, 812, 802, 757, 728, 680, 607, 593, 586, 561, 546, 525, 510, 473, 448, 444, 432, 417, 400, 378, 359, 347, 332, 317, 298, 284, 270, 249, 245, 233, 227, 212, 209, 201, 178, 160, 130, 117, 108, 81, 78, 67, 40, 34, 23, -1208]}, "positions_Å": {"saddle 2": "Si64 7.90 7.52 12.63; N100 6.99 7.61 14.12; H101 6.31 8.35 13.98; H102 6.02 6.70 14.31; Ru106 7.58 8.10 16.12; C107 5.68 9.20 16.14; C108 5.75 8.32 17.25; C109 5.68 8.87 18.65; C110 5.81 6.89 17.15; C111 5.41 5.96 16.17; C112 5.75 4.53 16.51; C113 4.87 6.22 14.90; H114 5.67 10.27 16.38; H115 5.11 8.96 15.26; H116 5.97 9.92 18.69; H117 4.64 8.81 19.00; H118 6.29 8.31 19.36; H119 6.12 6.43 18.08; H120 6.69 4.22 16.03; H121 4.97 3.85 16.15; H122 5.87 4.38 17.58; H123 4.29 7.13 14.77; H124 4.45 5.38 14.37; C125 8.95 9.70 15.75; C126 8.79 9.57 17.16; C127 8.38 10.78 17.96; C128 8.94 8.33 17.84; C129 9.13 7.05 17.25; C130 8.95 5.83 18.11; C131 9.39 6.90 15.86; H132 8.60 10.67 15.40; H133 9.85 9.39 15.24; H134 7.60 11.34 17.45; H135 9.25 11.44 18.06; H136 8.04 10.53 18.97; H137 8.68 8.33 18.90; H138 8.52 5.01 17.54; H139 8.31 6.03 18.98; H140 9.93 5.50 18.48; H141 10.09 7.53 15.35; H142 9.32 5.89 15.47", "the surface after the step": "Si64 7.91 7.50 12.56; N100 7.04 7.56 14.05; H101 6.03 7.43 14.06; Ru106 7.70 7.67 15.85; C125 8.84 9.34 16.26; C126 8.29 8.91 17.52; C127 7.38 9.83 18.29; C128 8.41 7.57 17.96; C129 8.85 6.47 17.17; C130 8.50 5.07 17.61; C131 9.52 6.69 15.91; H132 8.45 10.31 15.92; H133 9.88 9.21 15.99; H134 6.83 10.48 17.62; H135 7.98 10.48 18.95; H136 6.67 9.28 18.91; H137 7.81 7.31 18.82; H138 8.31 4.44 16.74; H139 7.63 5.05 18.26; H140 9.34 4.62 18.15; H141 10.36 7.38 15.86; H142 9.62 5.82 15.27"}}], "rates": {"about": "Rates are by transition-state theory, from each named method's energies on r²SCAN+rVV10's structures, with a value for each temperature. The spread is the range of the methods' logarithms. rev-vdW-DF2 and optB88-vdW are close kin, so their agreement shows little. Gases are ideal, with their translation, rigid rotation, symmetry number and spin. Calculated vibrations are r²SCAN+rVV10's harmonic ones, of the whole molecule and of the surface's light atoms that it engages. A small imaginary one counts as real, and any under 50 cm⁻¹ is raised to that. Every site is taken to cover 0.2 nm², to match the calculated one, to ignore its neighbours and to trap each molecule that strikes it while it's empty. Desorption follows from that by detailed balance. “At once” marks a constant over kT/h, about 10¹³ s⁻¹, where this theory fails and no spread is given. A reaction's rate is how fast an unreacted site is converted for good, if that were its only reaction. A product can fall back until its by-product leaves, or until a further step uses it up, which is assumed to take a second. Only the time that a site spends unreacted is counted, so a rate can exceed that step's. The rate includes the wait for a molecule, so it can't exceed the collisions, and methods that all reach that limit may still differ on the barrier. Tunnelling, other conformers and a weakly bound molecule's free gliding are left out, so the spread isn't the whole error. These are single steps on an ideal face, and not rates of growth.", "celsius": [150, 250, 350, 450], "gas_pressure_Pa": 10, "log10_collisions_with_a_site_per_second": [4.2, 4.1, 4.1, 4.1], "the_whole_molecule": {"vibrations": "calculated", "entropy_of_adsorption_J_per_mol_K_at_250_C_and_1_bar": -188, "desorption": {"log10_prefactor_per_second_at_250_C": 17.7, "arrhenius_activation_energy_eV_at_250_C": {"r²SCAN+rVV10": 0.78, "rev-vdW-DF2": 0.62, "optB88-vdW": 0.91, "HSE06-D3(BJ)": 0.9, "ωB97M-V": 0.91}, "log10_rate_constant_per_second": {"r²SCAN+rVV10": [8.4, 10.2, 11.4, 12.2], "rev-vdW-DF2": [10.2, 11.7, 12.6, "at once"], "optB88-vdW": [6.8, 8.9, 10.3, 11.3], "HSE06-D3(BJ)": [7.0, 9.1, 10.4, 11.4], "ωB97M-V": [6.9, 9.0, 10.3, 11.3], "spread": [3.4, 2.8, 2.3, null]}}, "log10_share_of_sites_taken_if_it_did_not_react": {"r²SCAN+rVV10": [-4.2, -6.1, -7.3, -8.2], "rev-vdW-DF2": [-6.1, -7.6, -8.6, -9.2], "optB88-vdW": [-2.6, -4.8, -6.2, -7.2], "HSE06-D3(BJ)": [-2.8, -4.9, -6.3, -7.4], "ωB97M-V": [-2.7, -4.8, -6.3, -7.3], "spread": [3.5, 2.8, 2.4, 2.0]}}, "reactions": [{"equation": "N–H* + Ru(dmpd)₂ → N–Ru(dmpd)* + Hdmpd", "vibrations": "calculated", "over_its_transition_state_from_the_bound_molecule": {"log10_prefactor_per_second_at_250_C": 11.7, "arrhenius_activation_energy_eV_at_250_C": {"r²SCAN+rVV10": 1.07, "rev-vdW-DF2": 1.01, "optB88-vdW": 0.98, "HSE06-D3(BJ)": 1.17, "ωB97M-V": 1.49}, "log10_rate_constant_per_second": {"r²SCAN+rVV10": [-1.1, 1.3, 3.0, 4.2], "rev-vdW-DF2": [-0.3, 2.0, 3.5, 4.7], "optB88-vdW": [0.0, 2.3, 3.8, 4.9], "HSE06-D3(BJ)": [-2.3, 0.4, 2.2, 3.5], "ωB97M-V": [-6.1, -2.7, -0.4, 1.3], "spread": [6.1, 5.0, 4.2, 3.6]}}, "log10_reverse_rate_constant_per_second": {"r²SCAN+rVV10": [7.9, 8.7, 9.3, 9.7], "rev-vdW-DF2": [8.2, 9.0, 9.5, 9.9], "optB88-vdW": [7.5, 8.4, 9.0, 9.5], "HSE06-D3(BJ)": [7.9, 8.7, 9.3, 9.7], "ωB97M-V": [6.5, 7.6, 8.4, 8.9], "spread": [1.7, 1.4, 1.1, 1.0]}, "log10_chance_that_a_colliding_molecule_reacts_before_it_leaves": {"r²SCAN+rVV10": [-9.5, -8.9, -8.4, -8.0], "rev-vdW-DF2": [-10.6, -9.7, -9.1, -8.7], "optB88-vdW": [-6.8, -6.7, -6.5, -6.4], "HSE06-D3(BJ)": [-9.3, -8.7, -8.2, -7.9], "ωB97M-V": [-13.0, -11.7, -10.7, -10.1], "spread": [6.2, 5.0, 4.2, 3.7]}, "log10_rate_per_site_per_second": {"r²SCAN+rVV10": [-5.3, -4.7, -4.3, -4.0], "rev-vdW-DF2": [-6.4, -5.6, -5.0, -4.6], "optB88-vdW": [-2.6, -2.5, -2.4, -2.4], "HSE06-D3(BJ)": [-5.1, -4.5, -4.1, -3.8], "ωB97M-V": [-8.8, -7.5, -6.7, -6.0], "spread": [6.2, 5.0, 4.3, 3.6]}}]}, "run_times": ["placing of the adsorbate's starts, by geometry alone: 9 s on 4 vCPUs (Intel Xeon).", "relaxations with a learned potential, and not DFT, 2 runs (142 atoms): 2 to 42 s each on one shared H100.", "anneals by molecular dynamics, and relaxations with a learned potential, and not DFT, 3 runs (123 to 142 atoms): 27 to 66 s each on one shared H100.", "search for poses with the learned potential PET-MAD-S 1.6.0 and D3 (142 atoms): 1,923 s on 16 vCPUs (AMD EPYC).", "r²SCAN+rVV10 relaxation, with the learned potential PET-MAD choosing the steps, 16 runs (105 to 142 atoms): 31 to 289 s each on 16 vCPUs (AMD EPYC, Intel Xeon).", "r²SCAN+rVV10 single point, with a search for lower electronic states, 18 runs (105 to 142 atoms): 36 to 333 s each on 16 vCPUs (AMD EPYC, Intel Xeon).", "r²SCAN+rVV10 relaxation of a molecule in the DFT code, with the learned potential PET-MAD choosing the steps (37 atoms): 53 s on 16 vCPUs (AMD EPYC).", "r²SCAN+rVV10 single point of a molecule in the DFT code, with a search for lower electronic states (37 atoms): 62 s on 16 vCPUs (AMD EPYC).", "search for the step's paths with the learned potential PET-MAD and D3(BJ) (142 atoms): 5,391 s on 32 vCPUs (AMD EPYC).", "first guesses at the step's saddles with the learned potential PET-MAD and D3(BJ) (142 atoms): 516 s on 16 vCPUs (Intel Xeon).", "searches for saddles and their ends with a learned potential, and not DFT, 3 runs (142 atoms): 35 to 441 s each on one shared H100.", "turning groups about their bonds, with no energies: 3 s on 4 vCPUs (AMD EPYC).", "checks of the proposed structures with the learned potential PET-MAD and D3(BJ) (142 atoms): 713 s on 8 vCPUs (AMD EPYC).", "r²SCAN+rVV10 search for saddles and their ends in the DFT code, with the learned potential PET-MAD choosing the steps, 2 runs (142 atoms): 772 to 1,035 s each on 32 vCPUs (AMD EPYC, Intel Xeon).", "r²SCAN+rVV10 search for saddles and their ends in the DFT code, with the learned potential PET-MAD choosing the steps, 4 runs (142 atoms): 1,079 to 2,186 s each on 16 vCPUs (AMD EPYC, Intel Xeon).", "r²SCAN+rVV10 relaxation of a molecule in the DFT code, with the learned potential PET-MAD choosing the steps, 2 runs (19 atoms): 25 to 41 s each on 8 vCPUs (AMD EPYC).", "r²SCAN+rVV10 single point of a molecule in the DFT code, with a search for lower electronic states, 2 runs (19 atoms): 48 s each on 8 vCPUs (AMD EPYC).", "rev-vdW-DF2 single point, with a search for lower electronic states, 4 runs (105 to 142 atoms): 25 to 104 s each on 16 vCPUs (AMD EPYC, Intel Xeon).", "optB88-vdW single point, with a search for lower electronic states, 4 runs (105 to 142 atoms): 31 to 55 s each on 16 vCPUs (AMD EPYC, Intel Xeon).", "HSE06-D3(BJ) single point, with a search for lower electronic states, 3 runs (123 to 142 atoms): 129 to 232 s each on 16 vCPUs (AMD EPYC, Intel Xeon).", "ωB97M-V single point, with a search for lower electronic states, 3 runs (123 to 142 atoms): 871 to 2,180 s each on 16 vCPUs (AMD EPYC, Intel Xeon).", "rev-vdW-DF2 single point of a molecule in the DFT code, with a search for lower electronic states (37 atoms): 20 s on 16 vCPUs (AMD EPYC).", "optB88-vdW single point of a molecule in the DFT code, with a search for lower electronic states (37 atoms): 21 s on 16 vCPUs (AMD EPYC).", "HSE06-D3(BJ) single point of a molecule in the DFT code, with a search for lower electronic states (37 atoms): 45 s on 16 vCPUs (AMD EPYC).", "ωB97M-V single point of a molecule in the DFT code, with a search for lower electronic states (37 atoms): 166 s on 16 vCPUs (AMD EPYC).", "rev-vdW-DF2 single point of a molecule in the DFT code, with a search for lower electronic states, 2 runs (19 atoms): 36 to 47 s each on 8 vCPUs (AMD EPYC, Intel Xeon).", "optB88-vdW single point of a molecule in the DFT code, with a search for lower electronic states, 2 runs (19 atoms): 36 to 49 s each on 8 vCPUs (AMD EPYC, Intel Xeon).", "HSE06-D3(BJ) single point of a molecule in the DFT code, with a search for lower electronic states, 2 runs (19 atoms): 44 to 67 s each on 8 vCPUs (AMD EPYC, Intel Xeon).", "ωB97M-V single point of a molecule in the DFT code, with a search for lower electronic states, 2 runs (19 atoms): 115 to 139 s each on 8 vCPUs (AMD EPYC, Intel Xeon).", "HSE06-D3(BJ) single point, with a search for lower electronic states (105 atoms): 18 s on one H200.", "ωB97M-V single point, with a search for lower electronic states (105 atoms): 30 s on one H100.", "rev-vdW-DF2 single points on 5 structures in the DFT code, with a search for lower electronic states (142 atoms): 163 s on 16 vCPUs (AMD EPYC).", "optB88-vdW single points on 5 structures in the DFT code, with a search for lower electronic states (142 atoms): 232 s on 16 vCPUs (AMD EPYC).", "HSE06-D3(BJ) single points on 5 structures in the DFT code, with a search for lower electronic states (142 atoms): 1,706 s on 16 vCPUs (Intel Xeon).", "ωB97M-V single points on 5 structures in the DFT code, with a search for lower electronic states (142 atoms): 3,824 s on 16 vCPUs (AMD EPYC).", "rev-vdW-DF2 single points on 4 structures in the DFT code, with a search for lower electronic states (142 atoms): 256 s on 16 vCPUs (Intel Xeon).", "optB88-vdW single points on 4 structures in the DFT code, with a search for lower electronic states (142 atoms): 154 s on 16 vCPUs (AMD EPYC).", "HSE06-D3(BJ) single points on 4 structures in the DFT code, with a search for lower electronic states (142 atoms): 632 s on 16 vCPUs (AMD EPYC).", "ωB97M-V single points on 4 structures in the DFT code, with a search for lower electronic states (142 atoms): 3,108 s on 16 vCPUs (AMD EPYC).", "r²SCAN+rVV10 force constants by finite differences in the DFT code, 20 runs (37 to 142 atoms): 114 to 1,527 s each on 16 vCPUs (AMD EPYC, Intel Xeon).", "r²SCAN+rVV10 force constants by finite differences in the DFT code (19 atoms): 1,848 s on 8 vCPUs (Intel Xeon)."]}